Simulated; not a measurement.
{"formula": "VOF2", "space_group": "P1", "property": "band gap", "method": {"name": "HSE06, without phonons or spin–orbit coupling", "program": "dft", "known_error": "In our tests on seven magnetic oxides of Ti or V, HSE06's gap was 0.9 to 2.2 eV wider than the measured one."}, "notes": ["Whether the gap is direct is judged in the zone of the magnetic cell, which is twice as large as the crystal's primitive cell and folds its bands.", "Excitations within a partly filled d shell can absorb light far below this gap.", "The remaining notes are on the crystal's structure and ground state.", "r²SCAN+U can choose the wrong magnetic order, or give one to a crystal that really has none."], "caution": "The crystal's structure or ground state is in some doubt; see the notes after the results.", "structure": {"cell": {"a": 5.173, "b": 5.287, "c": 12.576, "alpha": 91.87, "beta": 90.51, "gamma": 119.35}, "sites": [["V", "1a", 0, 0, 0], ["V", "1a", 0.0123, 0.0274, 0.5049], ["V", "1a", 0.3142, 0.64, 0.1628], ["V", "1a", 0.3343, 0.6949, 0.6713], ["V", "1a", 0.6712, 0.2943, 0.3378], ["V", "1a", 0.6867, 0.3597, 0.8374], ["O", "1a", 0.1041, 0.3508, 0.0868], ["O", "1a", 0.2215, 0.3089, 0.5821], ["O", "1a", 0.4175, 0.9842, 0.7452], ["O", "1a", 0.5798, 0.0277, 0.2501], ["O", "1a", 0.7932, 0.1897, 0.4406], ["O", "1a", 0.8955, 0.6512, 0.9122], ["F", "1a", 0.0628, 0.5369, 0.2858], ["F", "1a", 0.1272, 0.8649, 0.1166], ["F", "1a", 0.206, 0.8005, 0.5443], ["F", "1a", 0.2759, 0.1557, 0.3824], ["F", "1a", 0.3915, 0.1747, 0.9457], ["F", "1a", 0.4336, 0.4978, 0.7793], ["F", "1a", 0.5544, 0.5045, 0.2256], ["F", "1a", 0.6088, 0.8227, 0.0535], ["F", "1a", 0.719, 0.8264, 0.6116], ["F", "1a", 0.7574, 0.6687, 0.4148], ["F", "1a", 0.8712, 0.1348, 0.8815], ["F", "1a", 0.9219, 0.4688, 0.7115]], "relaxed_in": "r²SCAN+U (U = 1 eV on V)", "starting_structure": "a calculated one from the Materials Project"}, "values": {"band_gap_eV": 2.72, "gap_type": "indirect", "least_direct_gap_eV": 2.75, "sizes_of_the_largest_moments_within_atomic_spheres_μB": {"V": 1.43, "O": 0.17}}, "ground_state": {"method": "r²SCAN+U", "program": "dft", "energy_above_hull_meV_per_atom": 33, "band_gap_eV": 1.44, "magnetic_order": "antiferromagnetic", "kind_of_order_is_decided_in_this_method": false}, "notes_on_the_results": {"notes": ["The remaining notes are on the crystal's structure and ground state.", "The crystal lies 33 meV per atom above another structure of this formula, one from our own calculations in space group Cc.", "The magnetic order is undecided, since the lowest states are too close to rank with confidence."]}, "run_times": {"this_property": ["HSE06 single point with band energies (48 atoms, 16 k-points, bands at 6 k-points, spin-polarised): 4.6 min on 32 vCPUs (Intel Xeon)."]}}